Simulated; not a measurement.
{"formula": "GdAg", "space_group": "Pm-3m", "property": "relaxed structure and formation energy", "method": {"name": "r²SCAN", "program": "dft", "known_error": "On alloys and other crystals with few anions or none in our tests, it missed measured formation enthalpies by 0.05 eV per atom and volumes by 1.5% on average. Its competing phases and elements may have used one too. Put on one zero, their energies agreed within 0.13 meV per atom in nine of ten, but about one magnetic run in fifty ended in another state."}, "notes": ["A learned potential took the relaxation's first steps, and DFT finished it. No distortion of lower symmetry was looked for, except any that an order of spins or orbitals brings, so the crystal may be unstable against one.", "The hull is built from a list of measured and predicted phases of these elements, in the same method. Most of those were relaxed by a learned potential and then loosely by DFT, which in a few left the potential's cell as it was.", "In our tests the cohesive energies of 22 transition metals missed by 0.4 eV per atom on average, and a compound carries its elements' errors in proportion.", "The states at the Fermi level are averaged over about 0.1 eV.", "The formation energy is relative to ferromagnetic hcp Gd and fcc Ag.", "Our list of phases has no other structure of this formula, so none was compared.", "r²SCAN can choose the wrong magnetic order in a metal."], "caution": "Some of these results are doubtful; see the notes after them.", "structure": {"cell": {"a": 3.658}, "sites": [["Gd", "1a", 0, 0, 0], ["Ag", "1b", 0.5, 0.5, 0.5]], "relaxed_in": "r²SCAN", "before_relaxation": {"source": "a measured one from the Crystallography Open Database", "space_group": "Pm-3m", "cell": {"a": 3.66}, "sites": [["Gd", "1a", 0, 0, 0], ["Ag", "1b", 0.5, 0.5, 0.5]]}}, "values": {"formation_energy_eV_per_atom": -0.265, "energy_above_hull_meV_per_atom": 0, "cohesive_energy_eV_per_atom": 3.71, "band_gap_eV": 0.0, "states_at_fermi_level_per_eV_per_atom": 0.57, "unenhanced_sommerfeld_coefficient_mJ_per_K2_per_mol_of_atoms": 1.35, "density_g_per_cm3": 8.99, "volume_Å3_per_atom": 24.48, "magnetic_order": "antiferromagnetic", "kind_of_order_is_decided_in_this_method": true, "net_moment_μB_per_formula_unit": 0.0, "dimensions_of_bonding": 3, "is_polar": false, "nearest_neighbours_Å": {"Gd–Ag": 3.17}, "neighbours": {"Gd": "8 Ag at 3.17 Å and 6 Gd at 3.66 Å", "Ag": "8 Gd at 3.17 Å and 6 Ag at 3.66 Å"}, "lowest_mixture_of_other_formulas": [{"formula": "Gd2Ag", "space_group": "I4/mmm", "share_of_atoms": 0.5, "formation_energy_eV_per_atom": -0.201, "structure_is_from": "Alexandria"}, {"formula": "GdAg2", "space_group": "I4/mmm", "share_of_atoms": 0.5, "formation_energy_eV_per_atom": -0.249, "structure_is_from": "the Materials Project"}], "energy_above_that_mixture_meV_per_atom": -40}, "measured": ["Measured at an unlisted temperature: a = 3.660 Å (Lal, Journal of Magnetism and Magnetic Materials, 1982; COD 1509358). The relaxed volume is 0.2% smaller.", "The measured magnetic order is antiferromagnetic, by magnetisation measurements (Sekizawa and Yasukochi, Journal of the Physical Society of Japan, 1966).", "The measured melting point is 1373 K, from an assessed phase diagram (assessed by the Alloy Phase Diagram Program).", "A real order can be non-collinear, or repeat over a longer distance than any of the few arrangements that are calculated.", "Measured: volume 24.37 Å³/atom (diffraction).", "Measured: volume 24.51 Å³/atom (diffraction)."], "notes_on_the_results": {"notes": ["The relaxed crystal is itself among the listed phases, one from the Materials Project, and the Materials Project or the COD lists a sample in its space group.", "In its magnetic order, a distortion strains the crystal by up to 1.1%, which is averaged out in the structure that is given."]}, "run_times": {"relaxation_and_ground_state": ["r²SCAN single point, 7 runs (spin-polarised): from 5 s (2 atoms, 256 k-points) to 17 s (4 atoms, 1,024 k-points, light settings) on 4 vCPUs (AMD EPYC), summing to 67 s.", "r²SCAN relaxation, 3 runs (spin-polarised): from 12 s (2 atoms, 2,048 k-points, 5 steps) to 18 s (4 atoms, 350 k-points, 5 steps) on 4 vCPUs (AMD EPYC), summing to 47 s.", "r²SCAN relaxation (4 atoms, 2,106 k-points, spin-polarised, 5 steps): 20 s on 16 vCPUs (AMD EPYC).", "r²SCAN single point with band energies (4 atoms, 2,106 k-points, bands at 228 k-points, spin-polarised): 15 s on 16 vCPUs (AMD EPYC).", "Together these used 17 vCPU-minutes."]}}